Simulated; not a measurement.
{"material": "amorphous B₀.₆La₀.₄O₀.₉₁N₀.₃₉ on monolayer WSe₂", "family": "amorphous insulators on monolayer channels", "design": {"channel": "WSe2", "host": "B", "guest": "La", "share": 0.4, "nitrogen": 0.3}, "what": "one periodic stack of amorphous B₀.₆La₀.₄O₀.₉₁N₀.₃₉ and monolayer WSe₂, with two interfaces", "formula": "La24W12B36H8N24O58Se24", "method": "A stack is periodic, with one perfect trigonal prismatic sheet of 12 formula units between the two faces of a film of the insulator. The film was melted and quenched alone by the learned potential PET-MAD, with every mass set to 25 u, and four hydrogens on each face, which extra anions balance (two H₂O in an oxide). Restraints kept it within 21 Å, the anions apart, and each hydrogen on an anion near its face. That potential, with D3's dispersion, laid the sheet on the film and set the stack's height. Then r²SCAN+rVV10 relaxed its atoms for up to about eight steps at Γ, and r²SCAN at one other k-point lined up the sheet and the film's middle by the potentials at their atoms. The insulator's edges are medians over 6 cells of the glass alone, which PET-MAD quenched and r²SCAN relaxed. They are from PBE0 with 1/ε∞ of exact exchange, in one snapshot of PET-MAD's zero-point and 300 K vibrations. The sheet is cut from the 2H crystal, as r²SCAN+rVV10 relaxes that. Its edges are the free sheet's in HSE06, each moved as spin–orbit coupling moves r²SCAN's. The code is our DFT code, but for the crystal, the spin–orbit shifts and the glass's ε∞, which are VASP's.", "check_against_measurements": {"summary": "This method failed its check, against 20 barriers for holes by photoemission on MoS₂ and WS₂ of one or more layers. A change of insulator was 1.31 eV off (root mean square), where 0.5 was allowed and predicting no change gives 1.28. The values were 1.0 eV off, and the worst, one each of TiO₂ and ZnO, 2.5 eV. Three changes of channel on silica were 0.95 eV off, against 0.57. Six conduction edges by internal photoemission were from 0.4 eV too low to 1.4 eV too high. These figures are from before hydrogen was tethered to the anions in the melt. The channel's gap, which the barrier for electrons subtracts, is unchecked, as are the density, the permittivity and the bonds.", "properties": {}}, "caveats": ["The barriers rest on the dipoles of the film's faces, which the potential and the assumed amount of hydrogen set, and the standard errors leave that out. The potential feels no long-range field, and nothing keeps a film unpolarised. So a stack's barriers are for the film's middle, between faces whose own can differ by 2 eV. An insulator that is grown on a sheet may meet it quite differently, and its screening of the sheet's gap isn't included.", "A stack has a gap if r²SCAN gives it over 0.3 eV at its one k-point. The others are averaged in, and the mean is unsound if they are the majority.", "By our own rule, a cell is partly crystallised if its cations' strongest Bragg peak is over half a perfect crystal's. Glassy ones have 0.15 to 0.4 of it, and some lie between.", "The hybrid's gaps of these glasses can miss those of real films by about 2 eV either way. Silica's is 9.9 eV against a measured 8.9 (Afanas'ev and Stesmans, 2000).", "The quick quench leaves defects in some films, such as molecules of water, or silicon with under four anions."], "this_stack": {"electron_barrier_ev": 2.296, "hole_barrier_ev": 0.977, "r2scan_gap_at_one_k_point_ev": 1.216}, "mean_of_all_stacks": {"electron_barrier_ev": 2.305, "hole_barrier_ev": 0.961, "percent_with_a_gap": 100.0}, "partly_crystallised": false, "strongest_bragg_peak_of_the_cations": 0.115, "closest_pair_across_without_hydrogen": {"atoms": "Se–N", "angstrom": 3.14}, "hydrogens_on_no_anion": 0, "oxygens_with_two_or_more_hydrogens": 0, "quench_ps": 15.0, "structure_from_learned_potential": {"lattice_angstrom": [[11.424, 0.0, 0.0], [-5.712, 9.894, 0.0], [0.0, 0.0, 26.912]], "sites_fractional": [["W", 0.17, 0.6581, 0.064], ["Se", 0.8372, 0.3231, 0.0023], ["Se", 0.835, 0.3231, 0.1244], ["W", 0.338, 0.9913, 0.0627], ["Se", 0.005, 0.6583, 0.0013], ["Se", 0.0027, 0.6587, 0.1253], ["W", 0.1708, 0.1597, 0.0628], ["Se", 0.8371, 0.8256, 0.0016], ["Se", 0.8374, 0.8242, 0.125], ["W", 0.3369, 0.4915, 0.064], ["Se", 0.0024, 0.158, 0.0018], ["Se", 0.0046, 0.1576, 0.1259], ["W", 0.5034, 0.8242, 0.0642], ["Se", 0.17, 0.4914, 0.0022], ["Se", 0.1705, 0.4917, 0.1262], ["W", 0.502, 0.3237, 0.0624], ["Se", 0.1708, 0.992, 0.001], ["Se", 0.1726, 0.9939, 0.1231], ["W", 0.6702, 0.6588, 0.0631], ["Se", 0.3362, 0.3261, 0.0012], ["Se", 0.3373, 0.3242, 0.1251], ["W", 0.8367, 0.9913, 0.0641], ["Se", 0.503, 0.658, 0.0019], ["Se", 0.5044, 0.6574, 0.1258], ["W", 0.6689, 0.1554, 0.0631], ["Se", 0.3373, 0.8234, 0.0018], ["Se", 0.3365, 0.8256, 0.1255], ["W", 0.8385, 0.4923, 0.063], ["Se", 0.5044, 0.1576, 0.0007], ["Se", 0.5033, 0.1585, 0.1243], ["W", 0.0038, 0.8249, 0.0629], ["Se", 0.6709, 0.4916, 0.0012], ["Se", 0.6691, 0.4894, 0.123], ["W", 0.0046, 0.3245, 0.0642], ["Se", 0.6701, 0.9892, 0.0022], ["Se", 0.6698, 0.9912, 0.1257], ["N", 0.3369, 0.6567, 0.8239], ["B", 0.8655, 0.0798, 0.4114], ["O", 0.8001, 0.1936, 0.286], ["N", 0.7874, 0.0291, 0.6235], ["O", 0.7553, 0.5907, 0.2335], ["N", 0.9879, 0.1045, 0.389], ["N", 0.5293, 0.8832, 0.8579], ["O", 0.2568, 0.3344, 0.5545], ["N", 0.4175, 0.4636, 0.6505], ["O", 0.065, 0.7719, 0.7127], ["O", 0.711, 0.6309, 0.5315], ["O", 0.0865, 0.8408, 0.3427], ["N", 0.7516, 0.3904, 0.5311], ["O", 0.5049, 0.4445, 0.5555], ["B", 0.0273, 0.7094, 0.8338], ["B", 0.4963, 0.3538, 0.7096], ["N", 0.921, 0.5156, 0.6606], ["N", 0.7919, 0.7411, 0.7521], ["La", 0.6184, 0.4398, 0.4701], ["O", 0.592, 0.0962, 0.8131], ["La", 0.1569, 0.0854, 0.5898], ["N", 0.1258, 0.8316, 0.8212], ["B", 0.4468, 0.7929, 0.8192], ["B", 0.2897, 0.5282, 0.8134], ["La", 0.6404, 0.9749, 0.314], ["O", 0.055, 0.9492, 0.667], ["B", 0.7662, 0.1412, 0.6313], ["O", 0.6697, 0.1293, 0.6662], ["O", 0.5448, 0.4379, 0.367], ["O", 0.3136, 0.7855, 0.6628], ["N", 0.9362, 0.5835, 0.8378], ["N", 0.7381, 0.6956, 0.4211], ["N", 0.032, 0.4927, 0.7382], ["O", 0.395, 0.7879, 0.5261], ["B", 0.032, 0.5175, 0.6845], ["B", 0.4312, 0.0188, 0.278], ["B", 0.9646, 0.6117, 0.6207], ["B", 0.0231, 0.4616, 0.4728], ["B", 0.1967, 0.96, 0.2411], ["O", 0.1749, 0.2628, 0.6619], ["La", 0.1787, 0.753, 0.5177], ["O", 0.6869, 0.3829, 0.3171], ["N", 0.3846, 0.2793, 0.7343], ["B", 0.1854, 0.4126, 0.3643], ["O", 0.1456, 0.078, 0.4987], ["O", 0.1185, 0.4642, 0.5059], ["B", 0.7231, 0.7087, 0.3691], ["La", 0.5771, 0.5529, 0.2842], ["B", 0.6562, 0.4228, 0.3611], ["N", 0.1911, 0.6052, 0.276], ["O", 0.399, 0.1778, 0.6024], ["B", 0.4047, 0.0925, 0.456], ["La", 0.4411, 0.585, 0.408], ["N", 0.242, 0.5572, 0.3633], ["B", 0.3216, 0.6431, 0.2699], ["O", 0.8461, 0.3693, 0.8834], ["O", 0.5801, 0.8136, 0.6902], ["La", 0.7854, 0.8247, 0.6562], ["O", 0.7899, 0.6748, 0.3326], ["O", 0.4678, 0.8532, 0.7723], ["O", 0.7553, 0.0806, 0.3884], ["La", 0.8572, 0.3281, 0.365], ["O", 0.4922, 0.3462, 0.2406], ["La", 0.0798, 0.3891, 0.5883], ["O", 0.8574, 0.0678, 0.4636], ["B", 0.2984, 0.3609, 0.6592], ["O", 0.4609, 0.0197, 0.328], ["B", 0.8465, 0.4413, 0.8418], ["La", 0.676, 0.2903, 0.2386], ["B", 0.8784, 0.8823, 0.7604], ["O", 0.3893, 0.4211, 0.4809], ["B", 0.4562, 0.5841, 0.6242], ["O", 0.6324, 0.9273, 0.5269], ["O", 0.9848, 0.1614, 0.5657], ["O", 0.1498, 0.5448, 0.6585], ["O", 0.3528, 0.6338, 0.7107], ["B", 0.2976, 0.6542, 0.6638], ["O", 0.002, 0.947, 0.7873], ["N", 0.0703, 0.8762, 0.2276], ["N", 0.0651, 0.3158, 0.3371], ["O", 0.9405, 0.2421, 0.7609], ["La", 0.234, 0.0488, 0.3491], ["La", 0.5112, 0.8788, 0.609], ["O", 0.9902, 0.7434, 0.6278], ["O", 0.8533, 0.9741, 0.7361], ["O", 0.5395, 0.6533, 0.7555], ["O", 0.6535, 0.0988, 0.8985], ["O", 0.9314, 0.3368, 0.4537], ["B", 0.8855, 0.0426, 0.5866], ["N", 0.9839, 0.5782, 0.57], ["O", 0.7597, 0.3722, 0.8043], ["B", 0.5168, 0.8222, 0.5047], ["La", 0.7898, 0.8407, 0.4898], ["N", 0.314, 0.0285, 0.2635], ["O", 0.536, 0.757, 0.4666], ["B", 0.1224, 0.9495, 0.8058], ["O", 0.7444, 0.4438, 0.4003], ["La", 0.5075, 0.2696, 0.8123], ["La", 0.6403, 0.3067, 0.6167], ["N", 0.0184, 0.5545, 0.3439], ["O", 0.5274, 0.0846, 0.5715], ["O", 0.0254, 0.5792, 0.462], ["La", 0.7125, 0.1604, 0.5001], ["N", 0.5314, 0.0244, 0.244], ["La", 0.6836, 0.0339, 0.7453], ["La", 0.0203, 0.3419, 0.2519], ["O", 0.4661, 0.3054, 0.8856], ["B", 0.9872, 0.3662, 0.7525], ["B", 0.6045, 0.5866, 0.563], ["La", 0.9747, 0.6583, 0.2731], ["La", 0.1517, 0.1909, 0.756], ["B", 0.1529, 0.9764, 0.4741], ["B", 0.6521, 0.6405, 0.7662], ["O", 0.2802, 0.9609, 0.566], ["O", 0.0437, 0.8457, 0.4774], ["B", 0.4921, 0.7057, 0.7202], ["O", 0.6316, 0.5221, 0.7851], ["N", 0.2733, 0.9979, 0.4481], ["B", 0.5914, 0.0306, 0.8557], ["B", 0.1486, 0.5775, 0.3313], ["O", 0.6243, 0.7374, 0.3483], ["B", 0.4009, 0.0724, 0.5784], ["N", 0.5844, 0.6647, 0.5995], ["O", 0.2336, 0.403, 0.8031], ["B", 0.8683, 0.4878, 0.5471], ["O", 0.8219, 0.2529, 0.6007], ["B", 0.0453, 0.8261, 0.6716], ["La", 0.2373, 0.7528, 0.7528], ["B", 0.0529, 0.1797, 0.344], ["O", 0.444, 0.6751, 0.2635], ["O", 0.1146, 0.1394, 0.3106], ["N", 0.533, 0.1831, 0.462], ["La", 0.8366, 0.5536, 0.7463], ["O", 0.8959, 0.9292, 0.5768], ["B", 0.3787, 0.4005, 0.5312], ["O", 0.2323, 0.0745, 0.8035], ["O", 0.6194, 0.4055, 0.6922], ["La", 0.9543, 0.6894, 0.4013], ["La", 0.1135, 0.2506, 0.4652], ["O", 0.3638, 0.6325, 0.6201], ["O", 0.2501, 0.3623, 0.395], ["O", 0.9038, 0.4393, 0.2358], ["H", 0.4045, 0.2653, 0.2411], ["H", 0.0179, 0.8959, 0.2021], ["H", 0.7465, 0.5901, 0.1978], ["H", 0.4976, 0.9944, 0.2088], ["H", 0.9098, 0.4269, 0.908], ["H", 0.4306, 0.3245, 0.9148], ["H", 0.713, 0.1955, 0.8939], ["H", 0.5257, 0.8439, 0.8919]]}, "structure_after_r2scan": {"lattice_angstrom": [[11.424, 0.0, 0.0], [-5.712, 9.894, 0.0], [0.0, 0.0, 26.912]], "sites_fractional": [["W", 0.1534, 0.6544, 0.0555], ["Se", 0.8204, 0.3203, 0.9941], ["Se", 0.8181, 0.3197, 0.1172], ["W", 0.3217, 0.9886, 0.0544], ["Se", 0.9875, 0.654, 0.9928], ["Se", 0.9869, 0.6547, 0.1173], ["W", 0.154, 0.156, 0.0541], ["Se", 0.8205, 0.8214, 0.9929], ["Se", 0.8211, 0.8208, 0.1171], ["W", 0.3209, 0.4882, 0.0552], ["Se", 0.9859, 0.155, 0.9929], ["Se", 0.9881, 0.1544, 0.1175], ["W", 0.4869, 0.8205, 0.0552], ["Se", 0.1531, 0.4875, 0.9935], ["Se", 0.1544, 0.4881, 0.1178], ["W", 0.4867, 0.3202, 0.0547], ["Se", 0.1543, 0.9882, 0.9922], ["Se", 0.1558, 0.9911, 0.1151], ["W", 0.6537, 0.6546, 0.0549], ["Se", 0.3213, 0.3225, 0.9926], ["Se", 0.3205, 0.3208, 0.1169], ["W", 0.8207, 0.9878, 0.0553], ["Se", 0.487, 0.6544, 0.9928], ["Se", 0.4875, 0.6544, 0.1174], ["W", 0.652, 0.1528, 0.0549], ["Se", 0.3203, 0.8204, 0.9929], ["Se", 0.3205, 0.8221, 0.1172], ["W", 0.8207, 0.4883, 0.0552], ["Se", 0.4875, 0.1549, 0.9922], ["Se", 0.4867, 0.1543, 0.1173], ["W", 0.9877, 0.8211, 0.0546], ["Se", 0.654, 0.4875, 0.9927], ["Se", 0.6525, 0.4869, 0.1164], ["W", 0.9872, 0.3209, 0.0558], ["Se", 0.6539, 0.9868, 0.9932], ["Se", 0.6535, 0.9871, 0.1172], ["N", 0.3167, 0.6277, 0.8247], ["B", 0.8783, 0.0888, 0.418], ["O", 0.8164, 0.1965, 0.2943], ["N", 0.7958, 0.0363, 0.6293], ["O", 0.7722, 0.5778, 0.2328], ["N", 0.9953, 0.1125, 0.392], ["N", 0.4756, 0.8637, 0.8582], ["O", 0.2712, 0.3262, 0.5568], ["N", 0.4248, 0.461, 0.6633], ["O", 0.073, 0.7925, 0.7185], ["O", 0.7158, 0.6425, 0.5379], ["O", 0.1065, 0.8473, 0.3419], ["N", 0.7704, 0.393, 0.5362], ["O", 0.5184, 0.4472, 0.5635], ["B", 0.0062, 0.6854, 0.8358], ["B", 0.4802, 0.3921, 0.6932], ["N", 0.9179, 0.5453, 0.6626], ["N", 0.7775, 0.7348, 0.7559], ["La", 0.6423, 0.4527, 0.476], ["O", 0.5424, 0.065, 0.8049], ["La", 0.1692, 0.0854, 0.5914], ["N", 0.1076, 0.8096, 0.8253], ["B", 0.427, 0.7606, 0.8211], ["B", 0.2701, 0.5013, 0.8096], ["La", 0.6569, 0.9816, 0.3234], ["O", 0.0722, 0.98, 0.6774], ["B", 0.7823, 0.1522, 0.6391], ["O", 0.6749, 0.1349, 0.6709], ["O", 0.5653, 0.4468, 0.3706], ["O", 0.3237, 0.7963, 0.661], ["N", 0.9124, 0.5589, 0.8375], ["N", 0.7607, 0.7072, 0.4244], ["N", 0.0221, 0.4969, 0.737], ["O", 0.411, 0.7854, 0.5301], ["B", 0.0242, 0.5332, 0.684], ["B", 0.4521, 0.0234, 0.2774], ["B", 0.968, 0.6441, 0.6235], ["B", 0.0371, 0.4647, 0.4794], ["B", 0.2193, 0.9495, 0.2364], ["O", 0.1698, 0.2895, 0.6685], ["La", 0.1909, 0.7476, 0.5238], ["O", 0.7131, 0.4001, 0.3207], ["N", 0.3563, 0.2909, 0.7193], ["B", 0.2029, 0.4243, 0.3702], ["O", 0.1303, 0.0612, 0.5031], ["O", 0.1285, 0.4707, 0.515], ["B", 0.7436, 0.7182, 0.3722], ["La", 0.6008, 0.5523, 0.2872], ["B", 0.6785, 0.4344, 0.3656], ["N", 0.2044, 0.6018, 0.2783], ["O", 0.4127, 0.179, 0.6045], ["B", 0.4252, 0.1329, 0.4531], ["La", 0.4609, 0.5912, 0.4122], ["N", 0.2633, 0.569, 0.3668], ["B", 0.3295, 0.6234, 0.2708], ["O", 0.8134, 0.3365, 0.8772], ["O", 0.5808, 0.8264, 0.696], ["La", 0.7833, 0.8265, 0.6614], ["O", 0.8095, 0.6828, 0.3354], ["O", 0.4789, 0.8161, 0.7732], ["O", 0.7637, 0.0905, 0.3988], ["La", 0.8774, 0.3381, 0.3722], ["O", 0.5073, 0.3405, 0.2434], ["La", 0.1067, 0.391, 0.5985], ["O", 0.8766, 0.075, 0.4698], ["B", 0.3016, 0.3481, 0.6835], ["O", 0.4875, 0.0476, 0.3271], ["B", 0.8195, 0.4166, 0.8373], ["La", 0.695, 0.2893, 0.2466], ["B", 0.8666, 0.8723, 0.7673], ["O", 0.4135, 0.4312, 0.4866], ["B", 0.4586, 0.5775, 0.6343], ["O", 0.6488, 0.9282, 0.5314], ["O", 0.9978, 0.1652, 0.5721], ["O", 0.1443, 0.5663, 0.6587], ["O", 0.3416, 0.6427, 0.7146], ["B", 0.2968, 0.6601, 0.6663], ["O", 0.9857, 0.9295, 0.7963], ["N", 0.0952, 0.8599, 0.2215], ["N", 0.0823, 0.3291, 0.3432], ["O", 0.933, 0.2436, 0.7552], ["La", 0.2422, 0.0581, 0.3453], ["La", 0.5207, 0.8808, 0.6123], ["O", 0.0054, 0.7802, 0.6332], ["O", 0.8535, 0.9739, 0.7438], ["O", 0.5248, 0.6401, 0.7541], ["O", 0.5884, 0.0848, 0.893], ["O", 0.9512, 0.3394, 0.459], ["B", 0.896, 0.0483, 0.5932], ["N", 0.9838, 0.6122, 0.573], ["O", 0.7364, 0.3527, 0.7981], ["B", 0.5335, 0.8257, 0.5082], ["La", 0.8082, 0.8507, 0.4944], ["N", 0.3319, 0.0259, 0.2608], ["O", 0.5535, 0.7697, 0.4671], ["B", 0.109, 0.9269, 0.8054], ["O", 0.7659, 0.456, 0.4048], ["La", 0.482, 0.2646, 0.7966], ["La", 0.6551, 0.313, 0.621], ["N", 0.0374, 0.5614, 0.3466], ["O", 0.545, 0.0903, 0.5729], ["O", 0.0379, 0.5804, 0.4661], ["La", 0.7222, 0.1611, 0.5014], ["N", 0.5513, 0.0175, 0.2462], ["La", 0.6856, 0.0396, 0.7464], ["La", 0.0384, 0.333, 0.2587], ["O", 0.4478, 0.2866, 0.8734], ["B", 0.981, 0.3692, 0.7482], ["B", 0.6118, 0.591, 0.5708], ["La", 0.9921, 0.6521, 0.2746], ["La", 0.1153, 0.1559, 0.7484], ["B", 0.1751, 0.994, 0.4727], ["B", 0.6346, 0.6319, 0.7677], ["O", 0.298, 0.9695, 0.5629], ["O", 0.0983, 0.8543, 0.4728], ["B", 0.4849, 0.7276, 0.7322], ["O", 0.6143, 0.5124, 0.7866], ["N", 0.2928, 0.0641, 0.4409], ["B", 0.5357, 0.009, 0.8507], ["B", 0.1681, 0.5832, 0.3341], ["O", 0.6425, 0.7436, 0.3509], ["B", 0.4179, 0.078, 0.5785], ["N", 0.5878, 0.6606, 0.6098], ["O", 0.2145, 0.3772, 0.7984], ["B", 0.88, 0.5023, 0.5519], ["O", 0.854, 0.2747, 0.6164], ["B", 0.0574, 0.8534, 0.6785], ["La", 0.2307, 0.7537, 0.7544], ["B", 0.0591, 0.1885, 0.3478], ["O", 0.444, 0.6353, 0.2621], ["O", 0.1099, 0.147, 0.3098], ["N", 0.5558, 0.2018, 0.4639], ["La", 0.8198, 0.5484, 0.7463], ["O", 0.9026, 0.9326, 0.5838], ["B", 0.3964, 0.4012, 0.5362], ["O", 0.2213, 0.0451, 0.7927], ["O", 0.6051, 0.4032, 0.6931], ["La", 0.9776, 0.6989, 0.4033], ["La", 0.1294, 0.255, 0.4712], ["O", 0.3595, 0.6174, 0.6262], ["O", 0.2629, 0.3711, 0.4016], ["O", 0.9207, 0.4284, 0.2347], ["H", 0.4218, 0.2571, 0.2422], ["H", 0.0421, 0.876, 0.1953], ["H", 0.7633, 0.577, 0.1972], ["H", 0.5197, 0.9828, 0.2112], ["H", 0.8778, 0.3893, 0.9025], ["H", 0.4134, 0.3278, 0.8957], ["H", 0.6504, 0.1799, 0.8864], ["H", 0.4587, 0.8329, 0.894]]}, "definitions": "The barrier for holes is the channel's valence edge less the insulator's, and that for electrons is the insulator's conduction edge less the channel's. By our own rule, the glass's valence edge passes over one filled level for every 20 anions, which in oxides usually puts it 0.2 to 0.7 eV under the highest, and with nitrogen can put it further. Its conduction edge passes over up to as many empty levels that are spread over fewer than ten atoms.", "run_times": ["r²SCAN and HSE06 on the channel in our DFT code, 2 runs (3 to 12 atoms): 24 to 45 s each on 16 vCPUs (AMD EPYC, Intel Xeon).", "melt, quench and vibrations of the glass with PET-MAD, 6 runs (115 atoms): 1,435 to 3,580 s each on 4 vCPUs (AMD EPYC, Intel Xeon).", "r²SCAN relaxation of the glass in our DFT code, 6 runs (115 atoms): 233 to 1,239 s each on 16 vCPUs (AMD EPYC, Intel Xeon).", "levels of the glass in our DFT code, once with HSE06 and twice with dielectric-dependent PBE0, 6 runs (115 atoms): 185 to 329 s each on 16 vCPUs (AMD EPYC).", "melt and quench of the film with PET-MAD, 16 runs (150 atoms): 1,401 to 4,315 s each on 4 vCPUs (AMD EPYC, Intel Xeon).", "relaxation of the sheet on the film with PET-MAD and D3, 16 runs (186 atoms): 376 to 852 s each on 4 vCPUs (AMD EPYC, Intel Xeon).", "r²SCAN+rVV10 relaxation of the stack in our DFT code, 16 runs (186 atoms): 89 to 483 s each on 16 vCPUs (AMD EPYC, Intel Xeon)."]}